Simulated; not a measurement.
{"material": "amorphous Al₀.₇La₀.₃O₁.₅ on InGaAs₂", "family": "amorphous insulators on silicon, germanium and other cubic channels", "design": {"channel": "InGaAs2", "host": "Al", "guest": "La", "share": 0.3, "nitrogen": 0}, "what": "one periodic stack of amorphous Al₀.₇La₀.₃O₁.₅ and InGaAs₂(001), with two interfaces", "formula": "Al42Ga24In24La18As40O102", "method": "A stack is periodic, with two abrupt interfaces on InGaAs₂(001), and has no native oxide, interlayer, hydrogen or fixed charge. Both of the channel's faces end in Ga and In. The insulator has just enough extra anions to take the electrons of the faces' cut bonds. The channel is an unstrained, ordered cell of eight atoms, and not a random alloy. The insulator was melted and quenched between the faces by the learned potential PET-MAD, with every mass set to 25 u, under restraints that keep the channel whole, its back bonds free of anions, the anions apart and the film unpolarised. Then r²SCAN relaxed it for up to about eight steps at one k-point, with the channel's inner planes held, and lined up the two sides by the potentials at their atoms. The insulator's edges are medians over 6 cells of the glass alone, which PET-MAD quenched and r²SCAN relaxed. They are from PBE0 with 1/ε∞ of exact exchange, in one snapshot of PET-MAD's zero-point and 300 K vibrations. The channel's edges are HSE06's at r²SCAN's lattice, with the valence edge raised as spin–orbit coupling raises r²SCAN's. The code is our DFT code, but for the channel's lattice and spin–orbit shift and the glass's ε∞, which are VASP's.", "check_against_measurements": {"summary": "This method failed its check, against internal photoemission from one group on 12 channels and photoemission from seven groups on silicon. Between channels, a change in the insulator's conduction edge over the channel's valence edge was 0.68 eV off (root mean square), where 0.5 was allowed and predicting no change gives 0.70. A change of insulator was 0.69 eV off for electrons, against 0.64, and 0.87 for holes, against 0.92. Without silica, both were about twice as far off as predicting no change. Against internal photoemission, the conduction edges of insulators other than silica lay 0.5 eV too low on silicon, on average, and 0.5 eV too high on germanium. Barriers for holes were 0.7 eV too high on average, and Al₂O₃'s and HfO₂'s on silicon 0.9 to 2.3 eV too high. Nine of the alloy channels weren't compared, SiGe among them. The channel's gap, which the barrier for electrons subtracts, is unchecked, as are the density, the permittivity and the bonds.", "properties": {}}, "caveats": ["The potential feels no long-range field, and it sets where the ions near the interface end up, and so the interface's dipole. Melting eight pairs again in r²SCAN moved their mean barriers by up to 0.7 eV, and the standard errors leave that out.", "A stack has a gap if r²SCAN gives it over 0.3 eV at its one k-point. The others are averaged in, and the mean is unsound if they are the majority.", "By our own rule, a cell is partly crystallised if its cations' strongest Bragg peak is over half a perfect crystal's. Glassy ones have 0.15 to 0.4 of it, and some lie between.", "The hybrid's gaps of these glasses can miss those of real films by about 2 eV either way. Silica's is 9.9 eV against a measured 8.9 (Afanas'ev and Stesmans, 2000)."], "against_photoemission": "This very pair wasn't compared. In the check's Al₂O₃ on InGaAs₂, the insulator's conduction edge over the channel's valence edge is 0.27 eV below one group's measured value, and the barrier for holes is 1.33 eV above what follows from that group's gap of the insulator. This design may miss by another amount.", "this_stack": {"electron_barrier_ev": 3.252, "hole_barrier_ev": 2.712, "r2scan_gap_at_one_k_point_ev": 1.36}, "mean_of_all_stacks": {"electron_barrier_ev": 3.164, "hole_barrier_ev": 2.801, "percent_with_a_gap": 100.0}, "partly_crystallised": false, "strongest_bragg_peak_of_the_cations": 0.135, "mean_atom_of_the_channel_faces": {"bonds_to_insulator_anions": 2.062, "bonds_to_insulator_cations": 0.312, "bonds_along_the_face": 0.0, "share_with_under_four_bonds": 0.062}, "largest_force_left_ev_angstrom": 0.458, "quench_ps": 13.8, "structure_from_learned_potential": {"lattice_angstrom": [[11.782, 0.0, 0.0], [0.0, 11.782, 0.0], [0.0, 0.0, 32.436]], "sites_fractional": [["Ga", 0.0016, 0.9454, 0.4473], ["In", 0.3118, 0.3211, 0.4535], ["Ga", 0.0087, 0.5598, 0.4545], ["In", 0.2457, 0.7437, 0.4602], ["Ga", 0.5224, 0.0326, 0.4624], ["In", 0.7379, 0.2354, 0.4621], ["Ga", 0.5358, 0.5137, 0.4462], ["In", 0.7616, 0.7474, 0.4465], ["As", 0.1216, 0.3986, 0.4183], ["As", 0.3926, 0.1409, 0.4128], ["As", 0.1379, 0.8644, 0.4005], ["As", 0.3979, 0.6388, 0.411], ["As", 0.6298, 0.3639, 0.4066], ["As", 0.8977, 0.1221, 0.4188], ["As", 0.6154, 0.8876, 0.4139], ["As", 0.8885, 0.6289, 0.3992], ["Ga", 0.0066, 0.2553, 0.3684], ["In", 0.2616, 0.015, 0.3632], ["Ga", 0.0078, 0.7551, 0.3586], ["In", 0.2555, 0.5092, 0.3653], ["Ga", 0.5035, 0.2501, 0.3624], ["In", 0.7577, 0.0075, 0.3664], ["Ga", 0.5047, 0.7609, 0.364], ["In", 0.7494, 0.4967, 0.3607], ["As", 0.1151, 0.125, 0.3178], ["As", 0.385, 0.375, 0.3178], ["As", 0.1151, 0.625, 0.3178], ["As", 0.385, 0.875, 0.3178], ["As", 0.6151, 0.125, 0.3178], ["As", 0.885, 0.375, 0.3178], ["As", 0.6151, 0.625, 0.3178], ["As", 0.885, 0.875, 0.3178], ["Ga", 0.0, 0.0, 0.2724], ["In", 0.25, 0.25, 0.2724], ["Ga", 0.0, 0.5, 0.2724], ["In", 0.25, 0.75, 0.2724], ["Ga", 0.5, 0.0, 0.2724], ["In", 0.75, 0.25, 0.2724], ["Ga", 0.5, 0.5, 0.2724], ["In", 0.75, 0.75, 0.2724], ["As", 0.1151, 0.375, 0.227], ["As", 0.385, 0.125, 0.227], ["As", 0.1151, 0.875, 0.227], ["As", 0.385, 0.625, 0.227], ["As", 0.6151, 0.375, 0.227], ["As", 0.885, 0.125, 0.227], ["As", 0.6151, 0.875, 0.227], ["As", 0.885, 0.625, 0.227], ["Ga", 0.0, 0.25, 0.1816], ["In", 0.25, 0.0, 0.1816], ["Ga", 0.0, 0.75, 0.1816], ["In", 0.25, 0.5, 0.1816], ["Ga", 0.5, 0.25, 0.1816], ["In", 0.75, 0.0, 0.1816], ["Ga", 0.5, 0.75, 0.1816], ["In", 0.75, 0.5, 0.1816], ["As", 0.1151, 0.125, 0.1362], ["As", 0.385, 0.375, 0.1362], ["As", 0.1151, 0.625, 0.1362], ["As", 0.385, 0.875, 0.1362], ["As", 0.6151, 0.125, 0.1362], ["As", 0.885, 0.375, 0.1362], ["As", 0.6151, 0.625, 0.1362], ["As", 0.885, 0.875, 0.1362], ["Ga", 0.0044, 0.9926, 0.0931], ["In", 0.2507, 0.2523, 0.0909], ["Ga", 0.9956, 0.5045, 0.0904], ["In", 0.2551, 0.7449, 0.0909], ["Ga", 0.499, 0.0058, 0.0918], ["In", 0.7468, 0.2532, 0.0889], ["Ga", 0.5021, 0.4991, 0.0895], ["In", 0.7498, 0.7508, 0.0899], ["As", 0.1044, 0.3728, 0.0486], ["As", 0.3982, 0.1373, 0.0456], ["As", 0.1301, 0.8815, 0.0462], ["As", 0.3757, 0.6112, 0.044], ["As", 0.6317, 0.3968, 0.0399], ["As", 0.8826, 0.1078, 0.0495], ["As", 0.6016, 0.873, 0.0465], ["As", 0.8921, 0.642, 0.0396], ["Ga", 0.0038, 0.2288, 0.0074], ["In", 0.2422, 0.0317, 0.0035], ["Ga", 0.042, 0.7492, 0.9974], ["In", 0.2385, 0.4816, 0.9986], ["Ga", 0.4942, 0.2851, 0.0006], ["In", 0.7599, 0.9714, 0.0051], ["Ga", 0.4828, 0.7466, 0.0023], ["In", 0.7467, 0.5504, 0.9879], ["O", 0.1374, 0.8859, 0.8447], ["La", 0.3536, 0.4906, 0.7258], ["O", 0.8625, 0.2797, 0.5915], ["O", 0.7415, 0.5168, 0.7163], ["Al", 0.5315, 0.2941, 0.7077], ["Al", 0.9739, 0.6537, 0.8592], ["O", 0.3711, 0.2296, 0.8065], ["O", 0.1027, 0.7508, 0.6599], ["Al", 0.0484, 0.8369, 0.8023], ["La", 0.4694, 0.6643, 0.6371], ["O", 0.021, 0.0936, 0.6012], ["O", 0.1284, 0.6313, 0.9744], ["O", 0.692, 0.8804, 0.7751], ["O", 0.6975, 0.5442, 0.9246], ["La", 0.4082, 0.4375, 0.5525], ["O", 0.2453, 0.3039, 0.5889], ["O", 0.2407, 0.488, 0.7945], ["La", 0.8567, 0.4939, 0.7746], ["O", 0.739, 0.1472, 0.9167], ["O", 0.7775, 0.0287, 0.5807], ["O", 0.8908, 0.7639, 0.8826], ["O", 0.4452, 0.9667, 0.5057], ["Al", 0.9228, 0.6048, 0.5574], ["Al", 0.8639, 0.0104, 0.8419], ["Al", 0.2068, 0.6474, 0.6589], ["O", 0.154, 0.4228, 0.9445], ["Al", 0.9835, 0.1753, 0.6438], ["O", 0.3162, 0.6829, 0.6959], ["Al", 0.7888, 0.2584, 0.6966], ["O", 0.5506, 0.3679, 0.6614], ["O", 0.5628, 0.9861, 0.9315], ["Al", 0.8131, 0.9781, 0.679], ["O", 0.5523, 0.3037, 0.9429], ["La", 0.6743, 0.1926, 0.7895], ["La", 0.4521, 0.8138, 0.5508], ["O", 0.5712, 0.7182, 0.8858], ["La", 0.4018, 0.126, 0.557], ["O", 0.848, 0.1448, 0.6657], ["O", 0.6712, 0.578, 0.4689], ["O", 0.3765, 0.8829, 0.8865], ["O", 0.514, 0.0533, 0.7789], ["O", 0.3411, 0.672, 0.8559], ["O", 0.8681, 0.2729, 0.7409], ["Al", 0.5496, 0.912, 0.7736], ["O", 0.1229, 0.1526, 0.9832], ["Al", 0.1974, 0.7209, 0.5649], ["O", 0.0523, 0.6926, 0.5507], ["O", 0.5256, 0.567, 0.6946], ["O", 0.1968, 0.0994, 0.5418], ["O", 0.3596, 0.3288, 0.8899], ["O", 0.3905, 0.8187, 0.9653], ["O", 0.034, 0.8318, 0.9482], ["O", 0.8616, 0.5528, 0.853], ["Al", 0.0532, 0.452, 0.6853], ["O", 0.5672, 0.2499, 0.8568], ["O", 0.0238, 0.3424, 0.8081], ["Al", 0.6465, 0.2634, 0.9024], ["O", 0.0931, 0.1223, 0.6783], ["O", 0.914, 0.5136, 0.9396], ["La", 0.9118, 0.7173, 0.6613], ["Al", 0.0146, 0.7951, 0.5098], ["O", 0.677, 0.6017, 0.6366], ["O", 0.3994, 0.635, 0.7714], ["O", 0.9078, 0.5658, 0.5005], ["O", 0.4966, 0.8363, 0.7284], ["O", 0.8612, 0.7025, 0.593], ["O", 0.7447, 0.5715, 0.5507], ["Al", 0.9176, 0.3417, 0.5457], ["Al", 0.1732, 0.2486, 0.544], ["O", 0.0409, 0.4693, 0.7383], ["O", 0.1924, 0.499, 0.6727], ["Al", 0.5697, 0.621, 0.9264], ["O", 0.4506, 0.5369, 0.9282], ["O", 0.0343, 0.6944, 0.8132], ["O", 0.2438, 0.0802, 0.7627], ["O", 0.9916, 0.2375, 0.8909], ["Al", 0.0953, 0.0224, 0.8595], ["Al", 0.4344, 0.3157, 0.8436], ["O", 0.2074, 0.3095, 0.7431], ["O", 0.4314, 0.8479, 0.623], ["O", 0.2171, 0.0928, 0.8733], ["Al", 0.4231, 0.9419, 0.9353], ["O", 0.0816, 0.6878, 0.4719], ["La", 0.726, 0.7541, 0.8357], ["Al", 0.6667, 0.9476, 0.6018], ["Al", 0.8325, 0.8692, 0.7552], ["La", 0.2007, 0.2315, 0.9229], ["O", 0.906, 0.9051, 0.8055], ["O", 0.7993, 0.3602, 0.5081], ["O", 0.9185, 0.926, 0.6413], ["O", 0.7038, 0.3795, 0.8003], ["O", 0.3616, 0.3516, 0.9776], ["O", 0.6463, 0.8046, 0.5852], ["O", 0.5179, 0.3858, 0.7508], ["Al", 0.1283, 0.4035, 0.7763], ["O", 0.4604, 0.4595, 0.8262], ["O", 0.2592, 0.6491, 0.6074], ["O", 0.8345, 0.7135, 0.7672], ["Al", 0.7132, 0.6685, 0.5894], ["Al", 0.3145, 0.2104, 0.757], ["La", 0.459, 0.9909, 0.6676], ["O", 0.653, 0.2107, 0.7126], ["O", 0.992, 0.9152, 0.5518], ["Al", 0.4527, 0.7726, 0.8606], ["La", 0.1508, 0.944, 0.6418], ["O", 0.6413, 0.6017, 0.7946], ["O", 0.7954, 0.8306, 0.701], ["O", 0.0189, 0.3234, 0.6533], ["Al", 0.06, 0.5352, 0.9374], ["O", 0.1161, 0.9049, 0.4911], ["O", 0.3218, 0.0906, 0.6281], ["La", 0.2122, 0.7608, 0.9055], ["O", 0.3987, 0.2219, 0.71], ["Al", 0.584, 0.4647, 0.7925], ["O", 0.942, 0.4676, 0.577], ["Al", 0.9206, 0.8746, 0.9169], ["La", 0.6568, 0.692, 0.7304], ["Al", 0.974, 0.2297, 0.8375], ["O", 0.3037, 0.8556, 0.7743], ["O", 0.7715, 0.367, 0.6565], ["O", 0.7358, 0.9579, 0.8628], ["O", 0.0437, 0.1053, 0.819], ["O", 0.9622, 0.9934, 0.8851], ["Al", 0.9005, 0.404, 0.6264], ["O", 0.0854, 0.6143, 0.8922], ["La", 0.6758, 0.2144, 0.6044], ["Al", 0.9168, 0.9888, 0.5904], ["O", 0.2122, 0.8727, 0.5723], ["Al", 0.4307, 0.3943, 0.9307], ["O", 0.5198, 0.2861, 0.5699], ["O", 0.8568, 0.0096, 0.7316], ["O", 0.776, 0.3453, 0.8974], ["Al", 0.8166, 0.4896, 0.8995], ["O", 0.3222, 0.0459, 0.9481], ["O", 0.08, 0.9062, 0.7544], ["O", 0.5499, 0.0395, 0.5921], ["Al", 0.3704, 0.7583, 0.7415], ["O", 0.6145, 0.1363, 0.4875], ["O", 0.2763, 0.9337, 0.6943], ["O", 0.5062, 0.8451, 0.819], ["O", 0.491, 0.6143, 0.5694], ["O", 0.8959, 0.2663, 0.9712], ["Al", 0.2206, 0.9427, 0.7437], ["O", 0.9009, 0.8404, 0.4759], ["O", 0.0428, 0.2923, 0.527], ["O", 0.675, 0.9793, 0.6555], ["Al", 0.6561, 0.4814, 0.6721], ["Al", 0.6964, 0.0018, 0.9122], ["O", 0.2918, 0.7096, 0.5218], ["O", 0.7994, 0.9287, 0.9448], ["Al", 0.7654, 0.5098, 0.5036], ["La", 0.2447, 0.2489, 0.6548], ["O", 0.8401, 0.1556, 0.8281], ["Al", 0.867, 0.2401, 0.9209], ["La", 0.009, 0.1259, 0.747], ["O", 0.4355, 0.4395, 0.4804], ["O", 0.9486, 0.523, 0.6575], ["Al", 0.1323, 0.9693, 0.5408], ["Al", 0.3498, 0.5674, 0.8176], ["O", 0.2962, 0.2866, 0.5145], ["La", 0.3548, 0.0175, 0.826], ["O", 0.6023, 0.6738, 0.9766]]}, "structure_after_r2scan": {"lattice_angstrom": [[11.782, 0.0, 0.0], [0.0, 11.782, 0.0], [0.0, 0.0, 32.436]], "sites_fractional": [["Ga", 0.9921, 0.9404, 0.4472], ["In", 0.3037, 0.3177, 0.4541], ["Ga", 0.9919, 0.5566, 0.4553], ["In", 0.2309, 0.74, 0.4618], ["Ga", 0.5134, 0.0337, 0.4643], ["In", 0.7353, 0.2291, 0.4593], ["Ga", 0.5269, 0.5113, 0.4435], ["In", 0.7501, 0.7424, 0.4462], ["As", 0.1131, 0.3951, 0.4188], ["As", 0.388, 0.1405, 0.4131], ["As", 0.132, 0.8611, 0.4011], ["As", 0.3888, 0.6396, 0.4113], ["As", 0.6245, 0.3603, 0.4057], ["As", 0.8957, 0.118, 0.4175], ["As", 0.6059, 0.8848, 0.4145], ["As", 0.8811, 0.6292, 0.3986], ["Ga", 0.0051, 0.2535, 0.3681], ["In", 0.2586, 0.0117, 0.3641], ["Ga", 0.0044, 0.7519, 0.3586], ["In", 0.2502, 0.5054, 0.3661], ["Ga", 0.4995, 0.247, 0.3621], ["In", 0.7527, 0.0028, 0.3672], ["Ga", 0.5013, 0.7578, 0.3642], ["In", 0.746, 0.4928, 0.3607], ["As", 0.1151, 0.125, 0.3178], ["As", 0.385, 0.375, 0.3178], ["As", 0.1151, 0.625, 0.3178], ["As", 0.385, 0.875, 0.3178], ["As", 0.6151, 0.125, 0.3178], ["As", 0.885, 0.375, 0.3178], ["As", 0.6151, 0.625, 0.3178], ["As", 0.885, 0.875, 0.3178], ["Ga", 0.0, 0.0, 0.2724], ["In", 0.25, 0.25, 0.2724], ["Ga", 0.0, 0.5, 0.2724], ["In", 0.25, 0.75, 0.2724], ["Ga", 0.5, 0.0, 0.2724], ["In", 0.75, 0.25, 0.2724], ["Ga", 0.5, 0.5, 0.2724], ["In", 0.75, 0.75, 0.2724], ["As", 0.1151, 0.375, 0.227], ["As", 0.385, 0.125, 0.227], ["As", 0.1151, 0.875, 0.227], ["As", 0.385, 0.625, 0.227], ["As", 0.6151, 0.375, 0.227], ["As", 0.885, 0.125, 0.227], ["As", 0.6151, 0.875, 0.227], ["As", 0.885, 0.625, 0.227], ["Ga", 0.0, 0.25, 0.1816], ["In", 0.25, 0.0, 0.1816], ["Ga", 0.0, 0.75, 0.1816], ["In", 0.25, 0.5, 0.1816], ["Ga", 0.5, 0.25, 0.1816], ["In", 0.75, 0.0, 0.1816], ["Ga", 0.5, 0.75, 0.1816], ["In", 0.75, 0.5, 0.1816], ["As", 0.1151, 0.125, 0.1362], ["As", 0.385, 0.375, 0.1362], ["As", 0.1151, 0.625, 0.1362], ["As", 0.385, 0.875, 0.1362], ["As", 0.6151, 0.125, 0.1362], ["As", 0.885, 0.375, 0.1362], ["As", 0.6151, 0.625, 0.1362], ["As", 0.885, 0.875, 0.1362], ["Ga", 0.0051, 0.9907, 0.0927], ["In", 0.25, 0.252, 0.0903], ["Ga", 0.995, 0.5044, 0.09], ["In", 0.255, 0.7441, 0.0903], ["Ga", 0.4989, 0.0044, 0.0917], ["In", 0.7456, 0.2539, 0.0887], ["Ga", 0.5018, 0.4982, 0.0889], ["In", 0.7496, 0.7507, 0.0896], ["As", 0.1002, 0.3697, 0.0485], ["As", 0.3951, 0.1321, 0.0453], ["As", 0.1252, 0.8757, 0.0452], ["As", 0.3721, 0.6063, 0.0438], ["As", 0.6285, 0.3929, 0.0391], ["As", 0.8791, 0.1049, 0.0503], ["As", 0.6, 0.8709, 0.0464], ["As", 0.8868, 0.6365, 0.0393], ["Ga", 0.9985, 0.2238, 0.0072], ["In", 0.2392, 0.0246, 0.003], ["Ga", 0.035, 0.7413, 0.9967], ["In", 0.2337, 0.4762, 0.9971], ["Ga", 0.4889, 0.2788, 0.0005], ["In", 0.7566, 0.9709, 0.0045], ["Ga", 0.4814, 0.742, 0.0028], ["In", 0.7422, 0.5428, 0.9865], ["O", 0.1227, 0.8749, 0.8435], ["La", 0.3279, 0.4806, 0.7245], ["O", 0.847, 0.2709, 0.5886], ["O", 0.7116, 0.4918, 0.7161], ["Al", 0.5081, 0.2816, 0.7064], ["Al", 0.9585, 0.6375, 0.858], ["O", 0.3577, 0.2143, 0.8064], ["O", 0.0754, 0.7374, 0.6543], ["Al", 0.0321, 0.8241, 0.8016], ["La", 0.4504, 0.674, 0.6414], ["O", 0.0012, 0.0832, 0.6006], ["O", 0.1176, 0.6212, 0.9735], ["O", 0.6734, 0.8606, 0.773], ["O", 0.6847, 0.5318, 0.9237], ["La", 0.4147, 0.4416, 0.5506], ["O", 0.2265, 0.2918, 0.5892], ["O", 0.2174, 0.4725, 0.7949], ["La", 0.8328, 0.4713, 0.7734], ["O", 0.7276, 0.1333, 0.9176], ["O", 0.7545, 0.0211, 0.5809], ["O", 0.877, 0.7469, 0.8827], ["O", 0.4318, 0.974, 0.5072], ["Al", 0.9142, 0.5968, 0.5551], ["Al", 0.8498, 0.9956, 0.8407], ["Al", 0.1834, 0.6385, 0.6576], ["O", 0.1421, 0.4114, 0.9451], ["Al", 0.9611, 0.1638, 0.6433], ["O", 0.2881, 0.6748, 0.6962], ["Al", 0.7635, 0.2451, 0.6946], ["O", 0.5261, 0.3546, 0.6599], ["O", 0.5491, 0.976, 0.9295], ["Al", 0.7923, 0.9599, 0.6788], ["O", 0.5432, 0.2936, 0.9431], ["La", 0.6542, 0.1743, 0.7875], ["La", 0.4317, 0.8225, 0.5535], ["O", 0.5553, 0.7039, 0.8854], ["La", 0.3756, 0.127, 0.5608], ["O", 0.8253, 0.1318, 0.6644], ["O", 0.6625, 0.5755, 0.4657], ["O", 0.3614, 0.866, 0.887], ["O", 0.4959, 0.0347, 0.7755], ["O", 0.3244, 0.6564, 0.8552], ["O", 0.8405, 0.2576, 0.7397], ["Al", 0.5312, 0.8928, 0.772], ["O", 0.1191, 0.1472, 0.9846], ["Al", 0.1832, 0.7171, 0.5659], ["O", 0.0368, 0.6888, 0.5524], ["O", 0.4993, 0.555, 0.6932], ["O", 0.1753, 0.0983, 0.5395], ["O", 0.3476, 0.317, 0.8907], ["O", 0.3844, 0.816, 0.9686], ["O", 0.0211, 0.8216, 0.9476], ["O", 0.8483, 0.5351, 0.8521], ["Al", 0.0276, 0.4436, 0.6836], ["O", 0.5514, 0.2331, 0.8575], ["O", 0.0035, 0.3219, 0.8054], ["Al", 0.6341, 0.2482, 0.9021], ["O", 0.0686, 0.1113, 0.6784], ["O", 0.8994, 0.5022, 0.9404], ["La", 0.879, 0.7067, 0.6493], ["Al", 0.9972, 0.7922, 0.5106], ["O", 0.6559, 0.5912, 0.6364], ["O", 0.3747, 0.6205, 0.771], ["O", 0.8837, 0.5654, 0.5011], ["O", 0.4767, 0.8163, 0.7271], ["O", 0.816, 0.6811, 0.581], ["O", 0.6858, 0.5256, 0.5497], ["Al", 0.9025, 0.3354, 0.5436], ["Al", 0.1578, 0.2486, 0.5425], ["O", 0.0188, 0.4512, 0.7369], ["O", 0.1665, 0.4908, 0.6708], ["Al", 0.5581, 0.6098, 0.9268], ["O", 0.4384, 0.5264, 0.9303], ["O", 0.0229, 0.6824, 0.8135], ["O", 0.2237, 0.0698, 0.7641], ["O", 0.9768, 0.2223, 0.8896], ["Al", 0.0789, 0.0102, 0.8591], ["Al", 0.4199, 0.3004, 0.8439], ["O", 0.193, 0.2984, 0.742], ["O", 0.4029, 0.8541, 0.6244], ["O", 0.2004, 0.0815, 0.8719], ["Al", 0.4107, 0.9309, 0.9346], ["O", 0.0676, 0.6808, 0.4742], ["La", 0.7093, 0.7383, 0.8346], ["Al", 0.6441, 0.9403, 0.603], ["Al", 0.8163, 0.8492, 0.7545], ["La", 0.1875, 0.2197, 0.9219], ["O", 0.8881, 0.8875, 0.8046], ["O", 0.7916, 0.3523, 0.5041], ["O", 0.8937, 0.9146, 0.639], ["O", 0.6774, 0.3617, 0.7988], ["O", 0.355, 0.3443, 0.9788], ["O", 0.6196, 0.7999, 0.5851], ["O", 0.4906, 0.3733, 0.7491], ["Al", 0.108, 0.3879, 0.7749], ["O", 0.4404, 0.4438, 0.8256], ["O", 0.2486, 0.6453, 0.6078], ["O", 0.8141, 0.694, 0.7689], ["Al", 0.6594, 0.6415, 0.5829], ["Al", 0.2974, 0.1976, 0.7571], ["La", 0.44, 0.9941, 0.6709], ["O", 0.6281, 0.1962, 0.7105], ["O", 0.9702, 0.9091, 0.5506], ["Al", 0.4366, 0.7565, 0.8601], ["La", 0.1341, 0.9336, 0.6425], ["O", 0.6189, 0.5859, 0.7935], ["O", 0.7869, 0.8084, 0.7003], ["O", 0.9952, 0.3132, 0.6523], ["Al", 0.0467, 0.5227, 0.9378], ["O", 0.1007, 0.9, 0.4917], ["O", 0.2991, 0.0854, 0.6293], ["La", 0.1918, 0.7486, 0.9015], ["O", 0.3787, 0.2029, 0.7091], ["Al", 0.5604, 0.4498, 0.7905], ["O", 0.924, 0.4605, 0.5754], ["Al", 0.9059, 0.8594, 0.9162], ["La", 0.6416, 0.6738, 0.7293], ["Al", 0.9536, 0.2136, 0.8366], ["O", 0.2853, 0.8448, 0.7742], ["O", 0.7481, 0.3528, 0.6537], ["O", 0.7226, 0.9427, 0.8623], ["O", 0.0193, 0.0864, 0.8185], ["O", 0.947, 0.9775, 0.8845], ["Al", 0.8778, 0.3934, 0.6244], ["O", 0.0693, 0.597, 0.8914], ["La", 0.6594, 0.2093, 0.6007], ["Al", 0.8944, 0.9818, 0.5893], ["O", 0.1918, 0.87, 0.5718], ["Al", 0.4206, 0.3832, 0.931], ["O", 0.5021, 0.2828, 0.5676], ["O", 0.8336, 0.9928, 0.7312], ["O", 0.7632, 0.3311, 0.8974], ["Al", 0.8034, 0.4753, 0.8992], ["O", 0.3112, 0.0376, 0.9464], ["O", 0.0614, 0.8941, 0.7538], ["O", 0.5308, 0.0399, 0.5952], ["Al", 0.3482, 0.7449, 0.7417], ["O", 0.6177, 0.1285, 0.4862], ["O", 0.2572, 0.9275, 0.6951], ["O", 0.4884, 0.8303, 0.8183], ["O", 0.4937, 0.6217, 0.5732], ["O", 0.8894, 0.2548, 0.9706], ["Al", 0.2013, 0.9333, 0.7444], ["O", 0.8892, 0.8364, 0.4741], ["O", 0.0296, 0.2938, 0.5242], ["O", 0.6529, 0.9566, 0.6573], ["Al", 0.6296, 0.4683, 0.6701], ["Al", 0.684, 0.9879, 0.9116], ["O", 0.279, 0.7051, 0.523], ["O", 0.7867, 0.9148, 0.9447], ["Al", 0.7438, 0.4987, 0.5031], ["La", 0.2188, 0.242, 0.6558], ["O", 0.8194, 0.1407, 0.8272], ["Al", 0.8545, 0.2264, 0.9208], ["La", 0.983, 0.1129, 0.7463], ["O", 0.429, 0.437, 0.4787], ["O", 0.9218, 0.513, 0.6562], ["Al", 0.1106, 0.9683, 0.5412], ["Al", 0.3285, 0.5503, 0.8171], ["O", 0.2843, 0.2884, 0.5151], ["La", 0.3392, 0.0024, 0.8255], ["O", 0.5969, 0.6656, 0.9762]]}, "definitions": "The barrier for holes is the channel's valence edge less the insulator's, and that for electrons is the insulator's conduction edge less the channel's. By our own rule, the glass's valence edge passes over one filled level for every 20 anions, which in oxides usually puts it 0.2 to 0.7 eV under the highest, and with nitrogen can put it further. Its conduction edge passes over up to as many empty levels that are spread over fewer than ten atoms.", "run_times": ["r²SCAN and HSE06 on the channel's crystal in our DFT code (8 atoms): 279 s on 16 vCPUs (AMD EPYC).", "melt, quench and vibrations of the glass with PET-MAD, 6 runs (110 atoms): 1,191 to 2,491 s each on 4 vCPUs (AMD EPYC, Intel Xeon).", "r²SCAN relaxation of the glass in our DFT code, 6 runs (110 atoms): 117 to 290 s each on 16 vCPUs (AMD EPYC).", "levels of the glass in our DFT code, once with HSE06 and twice with dielectric-dependent PBE0, 6 runs (110 atoms): 220 to 383 s each on 16 vCPUs (AMD EPYC, Intel Xeon).", "melt and quench of the insulator on the channel with PET-MAD, 10 runs (250 atoms): 653 to 1,737 s each on 16 vCPUs (AMD EPYC, Intel Xeon).", "r²SCAN relaxation of the stack in our DFT code, 10 runs (250 atoms): 226 to 835 s each on 16 vCPUs (AMD EPYC, Intel Xeon)."]}